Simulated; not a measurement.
{"formula": "V12Ga3Sb", "space_group": "Pmmm", "property": "magnetic ground state among collinear orders", "method": {"name": "r²SCAN", "program": "dft", "known_error": "On metals of V to Ni other than oxides and halides in our tests, it told rightly whether a magnet has a net moment or is an antiferromagnet in 82 of 96, made strong magnets' net moments 14% too large on average, and gave moments to 13 of 22 that have no magnetic order. Its competing phases and elements may have used any of our builds. Put on one zero, their energies agreed within 0.13 meV per atom in nine of ten, but about one magnetic run in fifty ended in another state."}, "notes": ["The moments are spins alone, and a site's is that within a sphere whose radius is about 0.4 of its atom's shortest bond.", "A label such as V1 counts that element's sites, in the structure's order.", "The values with spin–orbit coupling rest on a further run, with no atom moved and the spins started along c. All the others leave it out.", "Plain r²SCAN's moments in the antiferromagnetic metals that we tested were about right where the measured ones are large, but 1 to 2 μB too high where those are about 2 μB or less. Plain r²SCAN also gives moments, small or large, to many metals that have no magnetic order."], "caution": "Some of these results are doubtful; see the notes after them.", "values": {"magnetic_order": "antiferromagnetic", "kind_of_order_is_decided_in_this_method": true, "net_moment_μB_per_formula_unit": 0.0, "site_moments_μB": {"V1": [0.7, -0.7], "V2": [0.25, -0.25], "V3": [0.36, -0.36], "V4": [0.78, -0.78], "V5": [1.01, -1.01]}, "with_spin_orbit": {"sizes_of_spin_moments_μB": {"V": {"from": 0.26, "to": 1.0}}}, "without_it_on_the_same_k_points": {"sizes_of_spin_moments_μB": {"V": {"from": 0.26, "to": 1.0}}}, "list_of_orders": [{"order": "the ground state's order (spins opposed in none of the V2–V2 pairs at 2.29 Å, all of the V3–V4 pairs at 2.35 Å, all of the V5–V5 pairs at 2.35 Å and all at 4.66 Å)", "energy_meV_per_magnetic_atom": -3.7}, {"order": "spins opposed in none of the V2–V2 pairs at 2.29 Å, all of the V3–V4 pairs at 2.35 Å, all of the V5–V5 pairs at 2.35 Å and none at 4.66 Å", "energy_meV_per_magnetic_atom": -1.7}, {"order": "spins opposed in all of the V5–V5 pairs at 2.35 Å and all at 4.66 Å (0.4 to 0.7 μB on only 2/3 of the V)", "energy_meV_per_magnetic_atom": -0.8}, {"order": "parallel spins (0.2 to 0.6 μB on only 5/6 of the V)", "energy_meV_per_magnetic_atom": 0}, {"order": "spins opposed in all of the V2–V2 pairs at 2.29 Å, none of the V3–V4 pairs at 2.35 Å, none of the V5–V5 pairs at 2.35 Å and none at 4.66 Å (0.2 to 0.9 μB on V)", "energy_meV_per_magnetic_atom": 1.6}]}, "structure": {"cell": {"a": 4.808, "b": 4.836, "c": 9.642}, "sites": [["V", "2i", 0.2545, 0, 0], ["V", "2j", 0.237, 0, 0.5], ["V", "2r", 0, 0.5, 0.1212], ["V", "2r", 0, 0.5, 0.3639], ["V", "4v", 0.5, 0.2464, 0.2427], ["Ga", "1f", 0.5, 0.5, 0], ["Ga", "2q", 0, 0, 0.2495], ["Sb", "1h", 0.5, 0.5, 0.5]], "relaxed_in": "r²SCAN", "starting_structure": "a calculated one from the Alexandria database"}, "ground_state": {"method": "r²SCAN", "program": "dft", "energy_above_hull_meV_per_atom": 41}, "notes_on_the_results": {"notes": ["By their coarse meshes of k-points, the list's energies can be several meV off.", "Spins are opposed in all of the V1–V1 pairs at 2.36 Å and in all of the V5–V5 pairs at 2.38 Å.", "This is the lowest state found from 49 collinear starts. The list's distances and energies, per magnetic atom, are from rougher runs with fewer k-points, on the structure relaxed from parallel spins. With the two compared states relaxed and with the full k-points, this state lies 9.2 meV per magnetic atom below parallel spins. The list leaves out further states, from +3.7 up. The atoms that count as magnetic here are 2/3 of the V.", "In its magnetic order, a distortion shifts atoms by up to 0.03 Å, which is averaged out in the structure that is given."]}}